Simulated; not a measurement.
{"formula": "SrAl2O(BO3)2", "space_group": "R-3c", "property": "elastic stiffness", "method": {"name": "r²SCAN, from the stresses under strains of about 1% with the atoms relaxed, at 0 K", "program": "dft", "known_error": "In our tests of r²SCAN on semiconductors and insulators without moments, the bulk modulus was typically 6% from the measured one (167 crystals), and the shear modulus 4%, mostly too high (57)."}, "notes": ["The constants are the independent ones, in Voigt's notation, with x along a and y in the plane of a and b.", "The first three moduli are a polycrystal's, as Hill's means of Reuss's and Voigt's bounds, and they give the sound speeds and the Debye temperature. The hydrostatic bulk modulus is a single crystal's, in the limit of zero pressure. The minimum conductivity is Cahill's estimate of what vibrations alone would carry in the same solid fully disordered, at high temperature, and isn't the crystal's.", "An elastically stable crystal can still have unstable vibrations.", "The remaining notes are on the crystal's structure and ground state.", "The gap in r²SCAN is typically 20 to 30% too narrow, by our tests."], "caution": "Some of these results are doubtful; see the notes after them.", "structure": {"cell": {"a": 4.915, "c": 47.997}, "sites": [["Sr", "6b", 0, 0, 0], ["Al", "12c", 0, 0, 0.215], ["B", "12c", 0, 0, 0.1327], ["O", "6a", 0, 0, 0.25], ["O", "36f", 0.0293, 0.4229, 0.0327]], "relaxed_in": "r²SCAN", "starting_structure": "a measured one from the Crystallography Open Database"}, "values": {"bulk_modulus_GPa": 104, "shear_modulus_GPa": 33.9, "young_modulus_GPa": 91.7, "poisson_ratio": 0.35, "elastically_stable": true, "elastic_constants_GPa": {"C11": 195, "C12": 64.8, "C13": 69.4, "C33": 143, "C44": 16.5, "C14": -10.0}, "density_g_per_cm3": 2.73, "hydrostatic_bulk_modulus_GPa": 103, "bulk_modulus_bounds_GPa": [103, 104], "shear_modulus_bounds_GPa": [26.3, 41.6], "universal_anisotropy_index": 2.9, "bulk_over_shear_modulus": 3.05, "young_moduli_along_x_y_z_GPa": [146, 146, 106], "linear_compressibilities_along_x_y_z_per_TPa": [2.68, 2.68, 4.4], "longitudinal_sound_speed_km_per_s": 7.38, "transverse_sound_speed_km_per_s": 3.52, "mean_sound_speed_km_per_s": 3.96, "debye_temperature_K": 490, "minimum_lattice_thermal_conductivity_W_per_m_K": 1.4}, "ground_state": {"method": "r²SCAN", "program": "dft", "energy_above_hull_meV_per_atom": 22, "magnetic_order": "none"}, "notes_on_the_results": {"notes": ["The crystal is so anisotropic that its polycrystal's shear modulus, and what follows from that, is only a rough guide."]}, "run_times": {"this_property": ["r²SCAN relaxation in a fixed cell for the elastic constants, 5 runs (24 atoms, 100 k-points): from 7 s (2 steps) to 20 s (5 steps) on 16 vCPUs (AMD EPYC), summing to 79 s."]}}